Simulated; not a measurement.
{"property": "binding energies and charge levels of a defect pair", "host": "wurtzite GaN", "formula": "GaN", "space_group": "P6_3mc", "defect": "Al on a site of Ga next to Mg on a site of Ga", "symbol": "Al_Ga–Mg_Ga", "method": "The defects' values and the gaps are calculated by DFT, and not measured. The main ones are the hybrid HSE06's, with r²SCAN's beside them where those were obtained. The program is the DFT code, a plane-wave PAW code, at 420 eV, with one mean-value k-point in each supercell. In every functional the cell is held at r²SCAN's lattice, and the host's sites and the distances between them are r²SCAN's. At each charge r²SCAN relaxed many starts in the small cell (sites, bonds made or broken, spins and random moves), and the best of those in the main cell. HSE06 then relaxed the best few at the charges that might be stable, with further starts where a carrier might settle on one atom. Charged cells have Kumagai and Oba's correction (Phys. Rev. B 89, 195205), by our own code, with the static permittivity. Band edges are the perfect crystal's in the same functional, a hybrid's from a coarse mesh plus r²SCAN's change to a fine one, and they aren't shifted to the measured gap. As a check of the size, r²SCAN's lowest structures were relaxed again in the large cell. There is no spin–orbit coupling, dispersion term or vibrational energy. Each run's spin is collinear and fixed. Open shells with no net spin were tried only on dangling bonds in a covalent crystal, or where some moments had turned over by themselves. Holes on separate anions were mostly tried only with parallel spins, so their net spin is undecided.", "known_error": "Against 60 measured levels of pairs, most of them in Si and none a deep one in an oxide, this method's HSE06 missed by 0.09 eV on average and by at most 0.42, so close levels or spins may be in the wrong order, and 14 of the 60 came out metastable or at or beyond a band's edge. Against 18 measured binding energies HSE06 missed by 0.21 eV on average and by at most 0.74, nearly always binding too strongly. Other functionals' values weren't checked against measurements. Levels in wide-gap oxides and nitrides are probably less sure, since they move with the share of exact exchange. The large cell moved about 95% of r²SCAN's levels and bindings by 0.09 eV or less, though it tends to move a layered host's further. Searching 61 defects again, with three times the random moves, found a lower state in HSE06 for 5 of them, by 0.2 to 0.5 eV, and at 7 of 183 stable charges.", "definitions": "The two parts are nearest neighbours of their kinds of site, and an interstitial lies beside its partner or on an atom beside it. A binding energy is the separate parts' energy less the pair's, so it's positive where they attract. At a fixed charge the parts share it in the cheapest way that their counted states allow, which may leave a hole (h⁺) or an electron (e⁻) to the crystal. At a given Fermi level each has its own stable charge, and electrons come and go at that level. A neutral defect is the lowest of its neutral state and its charged ones with their carriers given to the crystal, at the band's edge or self-trapped. Each charge has the lowest sites, shape and spin that were found for it, so a level may join states on unlike sites. Levels are thermodynamic. Stable charges, structures and unlabelled values are HSE06's. A level at or just beyond an edge is of a localised state, and may lie inside the real gap, above all where HSE06's is too narrow. Another functional's values are for the same charges, from its own valence band, and may lie outside its own gap. They're left out where no such state was obtained in it, or its lowest isn't counted. A state isn't counted if a carrier has over 30% of its weight spread on the far half of the atoms, so shallow, hydrogen-like levels are missing, and such a donor or acceptor shows as charged across the gap. Nor is one in which the host breaks down at an extreme charge, by joining its anions with more holes than the parts bring or by further atoms leaving their sites, though most that have a milder charge's shape do count, as do most pairs with v_O at +2. Such states weren't searched in full. A state's energy is its cell's less the perfect cell's, with its electrons exchanged at the valence band's top and no reservoir for its atoms. Its nearest atoms are in Å from its middle. An atom's moment is the spin in its share of the cell, which can be a neighbour's dangling bond's. A small v is a vacancy.", "notes_with_values_in_HSE06_unless_they_name_another_method": [], "band_gap_eV": {"HSE06": 3.2, "r2SCAN": 2.35}, "binding_energies": {"at_fixed_charge": [{"reaction": "Al_Ga(0) + Mg_Ga(0) → Al_Ga–Mg_Ga(0)", "binding_eV": {"HSE06": 0.03}}, {"reaction": "Al_Ga(0) + Mg_Ga(-1) → Al_Ga–Mg_Ga(-1)", "binding_eV": {"HSE06": 0.03, "r2SCAN": 0.03, "r2SCAN_in_the_large_cell": 0.02}}], "by_fermi_level_in_HSE06": [{"fermi_level": "the valence band's top", "reaction": "Al_Ga(0) + Mg_Ga(0) → Al_Ga–Mg_Ga(0)", "binding_eV": {"HSE06": 0.03}}, {"fermi_level": "mid-gap", "reaction": "Al_Ga(0) + Mg_Ga(-1) → Al_Ga–Mg_Ga(-1)", "binding_eV": {"HSE06": 0.03}}, {"fermi_level": "the conduction band's bottom", "reaction": "Al_Ga(0) + Mg_Ga(-1) → Al_Ga–Mg_Ga(-1)", "binding_eV": {"HSE06": 0.03}}], "between_neutral_defects_in_HSE06": {"binding_eV": {"HSE06": 0.03}, "with_their_carriers_in_the_crystal": []}, "further_apart_in_r2SCAN": {"charge": -1, "about": "Some pairings beyond nearest neighbours, on the nearest pair's kinds of site, each relaxed once at its spin, with no search. A negative energy means that it's bound more strongly.", "pairings": [{"sites_apart_Å": 4.5, "energy_above_the_nearest_pair_eV": {"r2SCAN": 0.02}}, {"sites_apart_Å": 4.5, "energy_above_the_nearest_pair_eV": {"r2SCAN": 0.03}}]}}, "stable_charges_in_HSE06": [0, -1], "charge_transition_levels": [{"transition": "(0/-1)", "above_valence_band_eV": {"HSE06": 0.13}, "below_conduction_band_in_HSE06_eV": 3.07}], "parts_alone": {"Al_Ga": {"stable_charges_in_HSE06": [0], "charge_transition_levels": []}, "Mg_Ga": {"stable_charges_in_HSE06": [0, -1], "charge_transition_levels": [{"transition": "(0/-1)", "above_valence_band_eV": {"HSE06": 0.13}, "below_conduction_band_in_HSE06_eV": 3.07}]}}, "states": [{"method": "HSE06", "charge": 0, "stable_for_fermi_levels_eV": [0.0, 0.13], "net_spin_μB": 1, "structure": "One Al lies on a 4-fold site of Ga, with 4 N at 1.86 to 1.92 Å. One Mg lies on a 4-fold site of Ga, with 4 N at 2.01 to 2.23 Å. Those two atoms are 3.19 Å apart. Its largest moments, in μB, are 0.58 on N.", "energy_eV": {"HSE06": 5105.01}, "of_which_Kumagai_Oba_correction_eV": 0, "nearest_atoms": ["Al -0.80 -1.38 0.04", "Mg 0.80 1.38 -0.04", "N -0.86 0.37 -0.57", "N -2.35 -2.29 -0.56", "N 0.77 -2.27 -0.56", "N -0.79 -1.38 1.96", "N 2.48 0.42 -0.59", "N 0.81 3.31 -0.59", "N 0.81 1.39 2.18"], "next_state_found": {"method": "HSE06", "higher_by_eV": {"HSE06": 0.06}, "net_spin_μB": 1, "structure": "One Al lies on a 4-fold site of Ga, with 4 N at 1.87 to 1.91 Å. One Mg lies on a 4-fold site of Ga, with 4 N at 2.01 to 2.21 Å. Those two atoms are 3.12 Å apart. Its largest moments, in μB, are 0.63 on N."}}, {"method": "HSE06", "charge": -1, "stable_for_fermi_levels_eV": [0.13, 3.2], "net_spin_μB": 0, "structure": "One Al lies on a 4-fold site of Ga, with 4 N at 1.85 to 1.91 Å. One Mg lies on a 4-fold site of Ga, with 4 N at 2.04 to 2.05 Å. Those two atoms are 3.17 Å apart.", "energy_eV": {"HSE06": 5105.141}, "of_which_Kumagai_Oba_correction_eV": 0.234, "nearest_atoms": ["Al -0.80 -1.37 0.00", "Mg 0.80 1.37 0.00", "N -0.87 0.37 -0.63", "N -2.35 -2.30 -0.60", "N 0.77 -2.27 -0.61", "N -0.79 -1.38 1.92", "N 2.48 0.42 -0.65", "N 0.81 3.30 -0.65", "N 0.81 1.38 2.05"]}], "search": {"charges_tried": [-3, -2, -1, 0, 1], "r2SCAN_relaxations_in_the_small_cell": 204, "r2SCAN_relaxations_in_the_main_cell": 8, "HSE06_relaxations": 9}, "host_crystal": {"lattice": "relaxed in r²SCAN", "primitive_cell_Å": ["3.1830 0.0000 0.0000", "-1.5915 2.7566 0.0000", "0.0000 0.0000 5.1833"], "atoms_Å": ["Ga 0.0000 1.8377 0.0001", "Ga 1.5915 0.9189 2.5917", "N 0.0000 1.8377 1.9530", "N 1.5915 0.9189 4.5447"], "static_permittivity_in_r2SCAN_xx_yy_zz": [9.6, 9.6, 10.6], "supercells": {"small": {"atoms": 72, "nearest_image_Å": 9.9}, "main": {"atoms": 156, "nearest_image_Å": 12.6, "matrix": [[3, -1, 1], [-2, -3, 2], [1, -2, -2]], "k_point": [0.23, 0.27, 0.25]}, "large": {"atoms": 312, "nearest_image_Å": 16.4}}}, "run_times": ["search of many r²SCAN relaxations, four at a time, in the small cell, 8 runs (72 atoms): 406 to 1,051 s each on 16 vCPUs (AMD EPYC).", "r²SCAN relaxation, in the main cell, 13 runs: 49 to 198 s each on 8 vCPUs (AMD EPYC).", "HSE06 band edges, in the primitive cell (4 atoms): 11 s on 32 vCPUs (AMD EPYC).", "r²SCAN band edges, in the primitive cell, 2 runs (4 atoms): 6 to 9 s each on 32 vCPUs (AMD EPYC).", "HSE06 relaxation, in the main cell, 10 runs: 6 to 28 s each on one H100.", "r²SCAN relaxation, in the large cell: 58 s on 32 vCPUs (AMD EPYC).", "r²SCAN relaxation, in the large cell: 7 s on one H100."]}